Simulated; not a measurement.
{"formula": "SrAl2O4", "space_group": "P2_1", "property": "point defect", "of": {"defect": "F on O's site", "site": ["O", "2a", 0.1016, 0.5093, 0.7322]}, "method": {"name": "HSE06 supercell at one k-point, with the atoms held where r²SCAN left them after a search in PBEsol, and corrected for its size", "program": "VASP 6.6.1, with our DFT code for the band gap and the permittivities, and pydefect 0.10.1 for the correction", "known_error": "Twenty donors' levels were 0.13 eV from measured ones on average, but the eight deeper than 0.1 eV were 0.3 off and the worst 1.2."}, "notes": ["The remaining notes are on the crystal's structure and ground state.", "The gap in r²SCAN is typically 20 to 30% too narrow, by our tests."], "caution": "Some of these results are doubtful; see the notes after them.", "values": {"host_band_gap_eV": 5.95, "stable_charges": [1, -1], "transition_levels": [{"charges": "+1/-1", "above_valence_band_eV": 5.29, "below_conduction_band_eV": 0.66}]}, "structure": {"cell": {"a": 5.164, "b": 8.808, "c": 8.445, "beta": 93.5}, "sites": [["Sr", "2a", 0.199, 0, 0.0303], ["Sr", "2a", 0.2516, 0.9929, 0.4898], ["Al", "2a", 0.2, 0.323, 0.32], ["Al", "2a", 0.2222, 0.3247, 0.7082], ["Al", "2a", 0.2713, 0.6547, 0.2], ["Al", "2a", 0.2883, 0.662, 0.8099], ["O", "2a", 0.0623, 0.1985, 0.8287], ["O", "2a", 0.0979, 0.8276, 0.7941], ["O", "2a", 0.1016, 0.5093, 0.7322], ["O", "2a", 0.1181, 0.275, 0.5131], ["O", "2a", 0.3439, 0.5027, 0.3282], ["O", "2a", 0.3541, 0.6064, 0.0082], ["O", "2a", 0.4083, 0.1769, 0.2687], ["O", "2a", 0.4369, 0.8218, 0.2639]], "relaxed_in": "r²SCAN", "starting_structure": "a measured one from the Crystallography Open Database"}, "ground_state": {"method": "r²SCAN", "program": "our DFT code", "energy_above_hull_meV_per_atom": 0, "magnetic_order": "none"}, "notes_on_the_results": {"notes": ["Charges from +1 to −1 were calculated, in a supercell of 56 atoms whose images lie 9.6 Å apart. There, at one mean-value k-point, away from Γ, VASP relaxed eleven defect structures with PBEsol, and then, with r²SCAN, the best at each charge that the defect held. A relaxation stops, often at its first step in the second functional, once it is predicted to gain under 4 meV more in the first or 8 meV in the second, and that gain is counted. One that runs out of steps may have up to 50 meV left. The size correction (after Kumagai and Oba) uses a static permittivity of 7.1 to 10.6 by axis. Of three sites it is on the one that is lowest at a charge of +1, by 0.01 and 0.09 eV in PBEsol. Its other charges were started only there, and on another site its levels may differ. Of the eight sites that O has, only three were calculated.", "VASP then ran HSE06 on three of the defect's structures and on the perfect cell, with the atoms held. Those are the states that were stable in r²SCAN or might become so, and the hybrid hasn't tested any other charge. The valence-band top is the perfect cell's highest level, moved by r²SCAN's step from its k-point to the true top, and the gap of 6.0 eV is HSE06's by our DFT code.", "As the Fermi level rises through the gap, the defect's charge goes from +1 to −1. (+1/−1) lies 5.29 eV above the valence-band top and 0.66 eV below the conduction-band bottom. It takes more than one electron at once (negative U), and there the charge 0 lies 0.59 eV higher by a hydrogen-like estimate.", "Counting from the valence-band top, the study from r²SCAN's energies, in the same gap, has (+1/−1) at 5.30 eV.", "At a charge of +1, it has 2 Al at 1.85 Å and 1 Sr at 2.73 Å, where O had 2 Al at 1.76 Å and 2 Sr at 2.54 to 2.61 Å (of which 1 Sr is now 2.86 Å away). At a charge of −1, it has 1 Al at 1.96 Å and 2 Sr at 2.65 to 2.74 Å, where O had 2 Al at 1.76 Å and 2 Sr at 2.54 to 2.61 Å (of which 2 Sr are now 3.15 to 4.77 Å away and 1 Al is now 3.32 Å away), and lies 2.4 Å off the site.", "At a charge of −1 it has moved so far that it is really an interstitial beside a vacancy. Only the nearest neighbours are listed, so longer bonds may be left out.", "HSE06 often makes so wide a gap too narrow, by a few tenths of an eV or, in the widest, by over 2 eV, so levels may lie further from one edge or both than is given, and one just inside the true gap may be missed."]}, "run_times": {"this_property": ["Our DFT code, r²SCAN single point (28 atoms, 24 k-points): 19 s on 4 vCPUs (AMD EPYC).", "Our DFT code, HSE06 single point with band energies (28 atoms, 16 k-points, bands at 1 k-point): 72 s on 16 vCPUs (AMD EPYC).", "Our DFT code, r²SCAN single point with band energies (28 atoms, 54 k-points, bands at 4 k-points): 8 s on 16 vCPUs (AMD EPYC).", "Our DFT code, r²SCAN DFPT Γ-point phonons, permittivity and Born charges with their ground state (28 atoms, 24 k-points, further k-points of its own for the field's response): 69 s on 16 vCPUs (AMD EPYC).", "pydefect, finite-size charge corrections, 12 runs: 2 to 3 s each on 4 vCPUs, summing to 32 s.", "Its runs, timed or not, include those on the perfect crystal, and the semilocal search for the defect's structures."]}}